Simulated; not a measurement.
{"material": "amorphous Si₇₁H₁₉O₁₀ at 2.207 g/cm³", "nominal_atomic_percent": {"H": 19.0, "O": 10.0, "Si": 71.0}, "how_its_cells_were_made": "Learned potentials (NEPs) cooled 6 melts of about 116 atoms (starting temperature 2500 to 3100 K) at 5.4 to 110 K/ps, at the stated density. Of several coolings of each, the amorphous one of lowest energy was annealed by the learned potential PET-MAD. The amorphous ones were 6 from NEP89. VASP, in r²SCAN+rVV10 without spin, then relaxed each glass's atoms at 0 K. Springs hindered gas molecules from forming while it was hot, and O from bonding to C or H. The density is an input. So fast a quench leaves far more dangling bonds than a real film has, and the composition may really crystallise or unmix.", "cell": "Number 1 of 6. One cell's values scatter about the glass's.", "atoms_in_the_cell": {"H": 22, "O": 12, "Si": 83}, "structure": {"method": "A learned potential's quench, last relaxed in r²SCAN+rVV10 by our DFT code.", "cubic_cell_side_angstrom": 12.418, "positions_angstrom": {"H": [[7.01, 4.41, 2.56], [10.31, 4.77, 0.87], [4.29, 7.43, 4.32], [12.41, 6.3, 0.96], [6.16, 6.46, 3.05], [7.02, 12.18, 10.5], [12.0, 11.55, 11.24], [8.2, 5.06, 12.13], [2.98, 2.42, 4.28], [1.4, 11.03, 1.75], [8.83, 6.99, 11.26], [6.9, 6.67, 0.29], [10.66, 10.29, 0.59], [1.97, 8.79, 10.62], [10.8, 11.73, 2.33], [2.82, 7.08, 9.97], [4.09, 5.2, 3.41], [1.17, 4.88, 9.42], [1.5, 5.71, 3.07], [8.5, 6.05, 1.79], [4.48, 9.72, 0.72], [4.56, 7.32, 11.81]], "O": [[10.32, 7.79, 2.0], [4.13, 7.54, 1.84], [1.13, 4.11, 0.64], [11.02, 3.94, 3.31], [9.7, 6.12, 4.03], [9.76, 11.84, 11.2], [2.42, 6.35, 0.27], [2.24, 2.03, 1.85], [0.17, 8.86, 1.11], [0.02, 7.75, 3.56], [12.03, 2.15, 1.58], [4.82, 5.2, 0.8]], "Si": [[0.09, 10.17, 6.62], [1.52, 7.05, 3.73], [2.98, 3.26, 7.31], [9.88, 10.3, 11.75], [2.9, 2.36, 9.52], [10.52, 4.83, 4.6], [9.01, 8.75, 8.54], [7.03, 9.98, 8.42], [1.03, 2.5, 0.85], [4.99, 2.25, 6.48], [10.71, 4.33, 10.21], [3.87, 6.19, 9.4], [8.65, 2.13, 0.4], [3.49, 9.36, 8.24], [7.1, 3.17, 3.39], [10.82, 9.2, 9.94], [6.67, 6.95, 7.34], [7.4, 11.41, 5.03], [7.26, 10.32, 1.86], [11.67, 2.2, 10.27], [7.4, 0.01, 2.93], [11.19, 2.33, 2.98], [4.76, 3.71, 0.05], [2.8, 11.4, 7.31], [2.82, 11.73, 4.95], [1.76, 6.61, 6.01], [9.33, 10.09, 4.7], [9.2, 3.61, 6.26], [1.48, 8.45, 7.44], [4.01, 6.58, 0.53], [5.0, 10.79, 1.64], [8.83, 1.85, 9.34], [12.2, 1.45, 4.9], [8.89, 1.79, 2.67], [3.54, 5.51, 7.15], [4.73, 0.22, 0.2], [6.67, 2.16, 9.93], [5.05, 6.19, 3.99], [7.27, 11.93, 7.25], [1.32, 1.63, 11.11], [10.39, 1.58, 6.35], [5.49, 8.9, 7.07], [2.3, 10.06, 11.33], [0.44, 11.61, 4.76], [3.81, 2.01, 1.29], [0.66, 12.0, 8.25], [5.76, 0.95, 8.18], [11.17, 10.72, 3.37], [4.26, 4.06, 10.22], [12.29, 5.21, 6.08], [7.41, 7.39, 11.51], [6.21, 6.51, 9.65], [10.97, 6.76, 7.28], [5.64, 5.4, 6.05], [10.86, 10.82, 8.28], [10.34, 9.02, 6.53], [6.38, 4.26, 9.09], [9.43, 4.25, 12.2], [6.47, 10.78, 10.51], [9.36, 0.17, 7.8], [0.98, 5.63, 0.09], [4.08, 10.18, 3.72], [9.1, 6.97, 2.77], [0.23, 5.66, 10.28], [6.86, 3.48, 5.7], [6.37, 1.93, 12.21], [0.8, 3.0, 6.46], [7.69, 9.64, 12.09], [12.29, 7.62, 9.04], [7.78, 8.74, 3.54], [6.0, 9.53, 4.88], [12.06, 1.73, 8.01], [0.91, 11.78, 10.61], [3.97, 1.34, 4.61], [9.03, 4.15, 8.55], [11.65, 8.63, 2.43], [2.99, 8.47, 2.62], [8.8, 6.48, 8.01], [4.2, 11.25, 10.76], [3.78, 0.26, 8.98], [9.9, 1.05, 11.21], [1.63, 9.68, 1.13], [5.51, 1.52, 2.87]]}}, "density": {"method": "It's an input.", "g_per_cm3": 2.21}, "pressure": {"method": "The static pressure at that density, in r²SCAN+rVV10 by our DFT code.", "known_error": "It was within 1.5 GPa of VASP's in 19 films. It depends on the quench, and isn't a prediction of a deposited film's stress.", "gpa": 2.2}, "thermal_conductivity": {"method": "Calculated by the harmonic theory of Allen and Feldman, in r²SCAN+rVV10 without spin, by our plane-wave PAW DFT code. That relaxed the cell's atoms again at its volume, to 0.003 eV/Å, and found its force constants by perturbation theory, at 500 eV and the k-point (¼, ¼, ¼). They were interpolated to 4×4×4 wavevectors. The long-ranged forces of the Born charges are left out in this cell, where the filled and empty levels at that k-point, which may be a defect's, lie within 0.5 eV, and the levels there are smeared by 0.05 eV. A mode's diffusivity sums its couplings to the others by the heat flux, and we gave that sum's delta function a Gaussian's standard deviation of 1.1 meV, which is four spacings of the lower half of the modes. The modes have Bose–Einstein statistics, and the structure is frozen at every temperature. Anharmonicity, the long free paths of sound waves, any electrons' heat and a film's interfaces are left out.", "known_error": "It failed its check, and can read far too low. For 17 films of silicon nitride, silicon and carbon at room temperature, it gave a median 0.7 of the measured value, and 0.4 to 1.0 for eight in ten. It told them apart no better than one constant does. Hydrogenated silicon came out at a third of the measured value, and a bulk diamond-like carbon at under a tenth. Three carbon films read 0.8 to 1.5 at room temperature, and 0.4 to 0.9 at 100 K.", "at_300_k_w_per_m_k": 0.603, "along_x_y_and_z_at_300_k_w_per_m_k": [0.649, 0.6, 0.56], "by_temperature_w_per_m_k": {"100 K": 0.368, "150 K": 0.476, "200 K": 0.539, "250 K": 0.578, "300 K": 0.603, "400 K": 0.631, "500 K": 0.645, "600 K": 0.653}}, "run_times": ["r²SCAN+rVV10 relaxation, perturbation theory and Allen–Feldman sums in our DFT code (117 atoms): 1,641 s on 16 vCPUs (AMD EPYC)."]}